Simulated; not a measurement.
{"formula": "SrFe2Al9", "space_group": "P6/mmm", "property": "relaxed structure and formation energy", "method": {"name": "r²SCAN", "program": "dft", "known_error": "On magnetic metals in our tests, it missed measured formation enthalpies by 0.08 eV per atom and volumes by 2% on average. Its competing phases and elements may have used one too. Put on one zero, their energies agreed within 0.13 meV per atom in nine of ten, but about one magnetic run in fifty ended in another state."}, "notes": ["A learned potential took the relaxation's first steps, and DFT finished it. No distortion of lower symmetry was looked for, except any that an order of spins or orbitals brings, so the crystal may be unstable against one.", "The hull is built from a list of measured and predicted phases of these elements, in the same method. Most of those were relaxed by a learned potential and then loosely by DFT, which in a few left the potential's cell as it was.", "In our tests the cohesive energies of 22 transition metals missed by 0.4 eV per atom on average, and a compound carries its elements' errors in proportion.", "The states at the Fermi level are averaged over about 0.1 eV.", "A label such as Al1 counts that element's sites, in the structure's order.", "Our list of phases has no other structure of this formula, so none was compared.", "r²SCAN puts the magnetic metals Cr, Fe and Co too low in energy beside many of their compounds, so one that has been made can seem unstable, most of all where that element is among its competing phases. In our tests, the formation energies of CoSb, Co₂P, Zr₂Co, HfCo₂, FeGe, FeSi and Cr₃Si lay about 0.1 to 0.2 eV per atom above measured ones, but those of Pt's alloys with Cr or Fe (CrPt₃, FePt, FePt₃ and Fe₃Pt) lay about as far below.", "r²SCAN can give a metal moments that are too large, or that the real one lacks, and can choose the wrong order."], "values": {"formation_energy_eV_per_atom": -0.248, "energy_above_hull_meV_per_atom": 0, "cohesive_energy_eV_per_atom": 3.87, "band_gap_eV": 0.0, "states_at_fermi_level_per_eV_per_atom": 0.39, "unenhanced_sommerfeld_coefficient_mJ_per_K2_per_mol_of_atoms": 0.92, "density_g_per_cm3": 3.46, "volume_Å3_per_atom": 17.69, "magnetic_order": "antiferromagnetic", "kind_of_order_is_decided_in_this_method": true, "net_moment_μB_per_formula_unit": 0.0, "dimensions_of_bonding": 3, "is_polar": false, "nearest_neighbours_Å": {"Fe–Al": 2.3, "Sr–Al": 3.54}, "neighbours": {"Sr": "12 Al at 3.54 Å and 2 Sr at 3.88 Å", "Fe": "9 Al (3 at 2.30 and 6 at 2.53 Å) [tricapped trigonal prism]", "Al1": "2 Fe at 2.30 Å (180° apart) and 8 Al at 2.82 Å", "Al2": "2 Fe at 2.53 Å (100° apart), 8 Al (6 at 2.82 and 2 at 2.96 Å) and 2 Sr at 3.54 Å"}, "shortest_distances_of_other_pairs_Å": {"Fe–Fe": 3.88}, "lowest_mixture_of_other_formulas": [{"formula": "SrAl4", "space_group": "I4/mmm", "share_of_atoms": 0.417, "formation_energy_eV_per_atom": -0.26, "structure_is_from": "the Materials Project"}, {"formula": "FeAl2", "space_group": "I4/mmm", "share_of_atoms": 0.3, "formation_energy_eV_per_atom": -0.251, "structure_is_by_analogy": true}, {"formula": "Fe4Al13", "space_group": "C2/m", "share_of_atoms": 0.283, "formation_energy_eV_per_atom": -0.221, "structure_is_from": "the Materials Project"}], "energy_above_that_mixture_meV_per_atom": -1}, "structure": {"cell": {"a": 7.952, "c": 3.877}, "sites": [["Sr", "1a", 0, 0, 0], ["Fe", "2c", "1/3", "2/3", 0], ["Al", "3f", 0.5, 0, 0], ["Al", "6m", 0.2152, 0.4304, 0.5]], "relaxed_in": "r²SCAN", "before_relaxation": {"source": "a calculated one, made by putting other elements into a structure from the Materials Project or the Crystallography Open Database and relaxing it with the learned potential PET-OMat", "space_group": "P6/mmm", "cell": {"a": 8.006, "c": 3.871}, "sites": [["Sr", "1a", 0, 0, 0], ["Fe", "2c", "1/3", "2/3", 0], ["Al", "3f", 0.5, 0, 0], ["Al", "6m", 0.2145, 0.429, 0.5]]}}, "notes_on_the_results": {"notes": ["The formation energy is relative to fcc Sr (ferromagnetic in r²SCAN, unlike the real metal; the moments lower that metal by about 8 meV per Sr atom), ferromagnetic bcc Fe and fcc Al.", "The relaxed crystal is itself among the listed phases, one built by analogy with a form of SrCo₂Al₉."]}, "run_times": {"relaxation_and_ground_state": ["r²SCAN single point, 9 runs (12 atoms): from 9 s (250 k-points, light settings) to 37 s (360 k-points, spin-polarised, light settings) on 4 vCPUs (AMD EPYC), summing to 3.0 min.", "r²SCAN single point, 14 runs (spin-polarised): from 7 s (24 atoms, 5×5×5 k-mesh, light settings) to 22 s (24 atoms, 180 k-points, light settings) on 16 vCPUs (AMD EPYC), summing to 3.4 min.", "r²SCAN relaxation, 14 runs: from 10 s (12 atoms, 250 k-points, 4 steps) to 31 s (24 atoms, 84 k-points, spin-polarised, 5 steps) on 16 vCPUs, summing to 4.3 min.", "r²SCAN single point with band energies (24 atoms, 7×7×7 k-mesh, bands at 80 k-points, spin-polarised): 38 s on 16 vCPUs (AMD EPYC).", "Together these used 2.4 vCPU-hours."]}}